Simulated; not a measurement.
{"formula": "AcMgIO6", "space_group": "P312", "property": "electric field gradients and quadrupole couplings", "method": {"name": "r²SCAN", "program": "dft", "known_error": "In our tests on 74 crystals, 83 quadrupole couplings of various elements lay typically 10% from the measured ones, and within 25% four times in five, though small ones can be far off."}, "notes": ["The gradients are for atoms at rest. Vzz is the tensor's principal value of largest size. A coupling is the size of eQVzz/h, for the isotope's tabulated quadrupole moment Q (Stone, IAEA, INDC(NDS)-0833, 2021).", "Spin–orbit coupling is left out, which can move the gradients at and beside I. In our tests it moved some heavy elements' by next to nothing, and Bi's in Bi₂Se₃ by over half.", "We haven't compared a gradient at Ac with measurement, so the known error doesn't cover it.", "The remaining notes are on the crystal's structure and ground state.", "The gap in r²SCAN is typically 20 to 30% too narrow, by our tests."], "structure": {"cell": {"a": 5.261, "c": 5.324}, "sites": [["Mg", "1a", 0, 0, 0], ["Ac", "1d", "1/3", "2/3", 0.5], ["I", "1e", "2/3", "1/3", 0], ["O", "6l", 0.3608, 0.055, 0.7974]], "relaxed_in": "r²SCAN", "starting_structure": "a calculated one from the Alexandria database"}, "values": {"sites": {"Mg": {"Vzz_1e21_V_per_m2": 0.75, "asymmetry": 0.0, "isotope": "25Mg", "quadrupole_coupling_size_MHz": 3.59, "highest_NQR_line_MHz": 1.08}, "Ac": {"Vzz_1e21_V_per_m2": -27.3, "asymmetry": 0.0}, "I": {"Vzz_1e21_V_per_m2": 0.4, "asymmetry": 0.0, "Vzz_axis": "along c", "isotope": "127I", "quadrupole_coupling_size_MHz": 6.59, "highest_NQR_line_MHz": 1.98}, "O": {"Vzz_1e21_V_per_m2": 14.1, "asymmetry": 0.08, "isotope": "17O", "quadrupole_coupling_size_MHz": 8.7, "highest_NQR_line_MHz": 2.61}}}, "ground_state": {"method": "r²SCAN", "program": "dft", "energy_above_hull_meV_per_atom": 0, "magnetic_order": "none"}, "notes_on_the_results": {"notes": ["By Löwdin's projections, I's p orbital along the axis of Vzz holds 0.82 electrons, and the two across it 0.83 each on average. These counts move charge from anions to cations, so they compare only between sites with like neighbours, and to about 0.03 electron. In our tests an imbalance of under 0.2 electron followed the gradient poorly."]}, "run_times": {"this_property": ["r²SCAN single point with electric field gradients (9 atoms, 7×7×7 k-mesh): 29 s on 4 vCPUs (Intel Xeon).", "r²SCAN single point (9 atoms, 7×7×7 k-mesh): 41 s on 4 vCPUs (Intel Xeon).", "Together these used 4.7 vCPU-minutes."]}}